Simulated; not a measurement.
{"formula": "BaSi7P10", "space_group": "P1", "property": "point defect", "of": {"defect": "interstitial Ba"}, "method": {"name": "r²SCAN supercell at one k-point, searched from several starting structures in PBEsol, corrected for its size, and set against HSE06's band edges", "program": "VASP 6.6.1, with our DFT code for the band edges and the permittivity, and pydefect 0.10.1 for the correction", "known_error": "This sort of defect wasn't checked systematically, but donors' levels deeper than 0.1 eV were 0.4 eV from measured ones on average, and anion vacancies' 0.6 eV; formation energies were 0.5 eV off for Schottky and Frenkel pairs, nearly all in halides, and a like calculation of neutral oxygen vacancies was 0.8 eV off."}, "notes": ["Charges from +2 to 0 were calculated, in a supercell of 54 atoms whose images lie 9.6 Å apart. There, at one mean-value k-point, away from Γ, VASP relaxed six defect structures with PBEsol, and then, with r²SCAN, the best at each charge that the defect held. A relaxation stops, often at its first step in the second functional, once it is predicted to gain under 4 meV more in the first or 8 meV in the second, and that gain is counted. One that runs out of steps may have up to 50 meV left. The size correction (after Kumagai and Oba) uses a static permittivity of 13.2 to 14.4 by axis.", "Only its likeliest places were calculated, so a lower one may have been missed. Only the nearest neighbours are listed, so longer bonds may be left out."], "caution": "Some of these results are doubtful; see the notes after them.", "structure": {"cell": {"a": 6.218, "b": 8.157, "c": 8.203, "alpha": 106.8, "beta": 98.75, "gamma": 105.32}, "sites": [["Ba", "1a", -0.002, 0.0011, 0.0004], ["Si", "1a", 0.0407, 0.825, 0.4482], ["Si", "1a", 0.2354, 0.586, 0.0878], ["Si", "1a", 0.4145, 0.2986, 0.7394], ["Si", "1a", 0.4861, 0.6427, 0.5236], ["Si", "1a", 0.5692, 0.0114, 0.3634], ["Si", "1a", 0.6651, 0.3833, 0.1722], ["Si", "1a", 0.9463, 0.4645, 0.6196], ["P", "1a", 0.1008, 0.3566, 0.8182], ["P", "1a", 0.2087, 0.7265, 0.6459], ["P", "1a", 0.2784, 0.092, 0.4575], ["P", "1a", 0.3527, 0.4327, 0.2535], ["P", "1a", 0.4493, 0.8453, 0.0837], ["P", "1a", 0.5436, 0.1678, 0.9136], ["P", "1a", 0.6659, 0.554, 0.7262], ["P", "1a", 0.7554, 0.9069, 0.5576], ["P", "1a", 0.8352, 0.255, 0.3486], ["P", "1a", 0.9178, 0.6393, 0.1659]], "relaxed_in": "r²SCAN", "starting_structure": "a calculated one from the Open Quantum Materials Database"}, "values": {"host_band_gap_eV": 1.38, "stable_charges": [2, 1, 0], "further_charges_may_be_stable": true, "transition_levels": [{"charges": "+2/+1", "above_valence_band_eV": 1.27, "below_conduction_band_eV": 0.11, "kind": "shallow donor"}, {"charges": "+1/0", "above_valence_band_eV": 1.35, "below_conduction_band_eV": 0.03, "kind": "shallow donor"}], "formation_energy_with_fermi_level_at_valence_band_top_eV": {"+2": 2.31, "+1": 3.57, "0": 4.93}, "formation_energy_with_fermi_level_in_mid_gap_eV": 3.69, "growth_for_these_energies": {"favours_the_defect": "most", "chemical_potentials_from_elements_at_0_K_eV": {"Ba": -2.75}, "in_equilibrium_with": ["solid BaSiP₂ from Alexandria", "solid BaSi₂P₂ (structure by analogy)"]}, "opposite_growth": {"chemical_potentials_from_elements_at_0_K_eV": {"Ba": -3.79}, "in_equilibrium_with": ["solid SiP from the Materials Project", "solid SiP₂ from the Materials Project"], "adds_to_formation_energy_eV": 1.04}}, "ground_state": {"method": "r²SCAN", "program": "our DFT code", "energy_above_hull_meV_per_atom": 0, "magnetic_order": "none"}, "notes_on_the_results": {"notes": ["Aligned by the mean electrostatic potential, HSE06's valence-band top lies 0.29 eV below r²SCAN's, and its conduction-band bottom 0.09 eV above r²SCAN's, whose gap is 1.00 eV with the supercell's settings. Unless it is said below, a deep level stays put while those edges move, so its depth changes by that edge's shift.", "The level (+2/+1) is shallow: no deeper state of its electron was found by a search that began in PBEsol, and a hydrogen-like model with a calculated band mass of 0.38 free-electron masses binds it by roughly 0.11 eV. The level (+1/0) is shallow: no deeper state of its electron was found by a search that began in PBEsol, and a hydrogen-like model with a calculated band mass of 0.38 free-electron masses binds it by roughly 0.027 eV.", "At a charge of +2, it has 5 P at 2.82 to 3.41 Å and 1 Ba at 3.23 Å, and one P atom has moved 1.3 Å away from it.", "From its element at 0 K, whatever else that would form, it costs 2.75 eV less.", "No run was made at a negative charge, since the search stops where PBEsol shows no level of the defect's own for more electrons, so such a state isn't ruled out.", "The remaining notes are on the crystal's structure and ground state.", "At its size, the gap in r²SCAN is typically 20 to 40% too narrow, by our tests, and can be under half the real one."]}, "run_times": {"this_property": ["Our DFT code, r²SCAN single point (18 atoms, 36 k-points): 16 s on 4 vCPUs (AMD EPYC).", "Our DFT code, HSE06 single point with band energies (18 atoms, 45 k-points, bands at 5 k-points): 11 min on 32 vCPUs (AMD EPYC).", "Our DFT code, r²SCAN single point with band energies (18 atoms, 60 k-points, bands at 4 k-points): 9 s on 16 vCPUs (AMD EPYC).", "Our DFT code, r²SCAN DFPT Γ-point phonons, permittivity and Born charges with their ground state (18 atoms, 80 k-points, further k-points of its own for the field's response): 3.5 min on 16 vCPUs (AMD EPYC).", "pydefect, finite-size charge corrections, 5 runs: 2 to 3 s each on 4 vCPUs (AMD EPYC), summing to 12 s.", "Its runs, timed or not, include those on the perfect crystal, and any on an element, but not those behind its hull of competing phases."]}}